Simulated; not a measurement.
{"formula": "Y2ScSe3", "space_group": "Immm", "property": "electric field gradients and quadrupole couplings", "method": {"name": "r²SCAN", "program": "dft", "known_error": "In our tests on 74 crystals, 83 quadrupole couplings of various elements lay typically 10% from the measured ones, and within 25% four times in five, though small ones can be far off."}, "notes": ["The gradients are for atoms at rest. Vzz is the tensor's principal value of largest size. A coupling is the size of eQVzz/h, for the isotope's tabulated quadrupole moment Q (Stone, IAEA, INDC(NDS)-0833, 2021). A site's number counts its element's sites in the structure's order."], "caution": "Some of these results are doubtful; see the notes after them.", "values": {"sites": {"Y": {"Vzz_1e21_V_per_m2": -0.99, "asymmetry": 0.21}, "Sc": {"Vzz_1e21_V_per_m2": 1.06, "asymmetry": 0.13, "Vzz_axis": "along b (towards a neighbouring Se)", "isotope": "45Sc", "quadrupole_coupling_size_MHz": 5.63, "highest_NQR_line_MHz": 1.2}, "Se1": {"Vzz_1e21_V_per_m2": 2.99, "asymmetry": 0.5}, "Se2": {"Vzz_1e21_V_per_m2": -1.43, "asymmetry": 0.46}}}, "structure": {"cell": {"a": 4.002, "b": 5.676, "c": 12.024}, "sites": [["Y", "4i", 0, 0, 0.3295], ["Sc", "2a", 0, 0, 0], ["Se", "2d", 0.5, 0, 0.5], ["Se", "4j", 0.5, 0, 0.1578]], "relaxed_in": "r²SCAN", "starting_structure": "a calculated one from the Alexandria database"}, "ground_state": {"method": "r²SCAN", "program": "dft", "energy_above_hull_meV_per_atom": 26, "magnetic_order": "none"}, "notes_on_the_results": {"notes": ["At Y, Se1 and Se2, a coarser mesh of k-points may change the gradient by up to a quarter, or by 0.04 × 10²¹ V/m² where it is small."]}, "run_times": {"this_property": ["r²SCAN single point with electric field gradients, 2 runs (6 atoms): 10 s (1,536 k-points) and 13 s (3,000 k-points) on 16 vCPUs (AMD EPYC)."]}}